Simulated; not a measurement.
{"formula": "Sr2LaPd4Sn3", "space_group": "P-4m2", "property": "Bader charges", "method": {"name": "r²SCAN, with Bader's analysis of the density", "program": "our DFT code", "known_error": "In our tests on over 100 crystals, our DFT code's and VASP's mean charges of an element differed by 0.01 e in the median, and by about 0.3 e at most, in perchlorates, where our DFT code's match a calculation with all the electrons."}, "notes": ["Sites are numbered by element in the order of the structure's list, and are given only where an element's atoms differ by 0.05 e or more.", "A Bader charge is not an oxidation state: in a salt it's usually smaller, and in an alloy it also counts how the atoms share the space.", "Our own script averages the atoms' charges, and gives any maximum of the density on a bond between two like atoms of a non-metal or metalloid to those atoms.", "Electrons between the atoms, as in an electride, count as an atom's unless the density has a maximum there.", "The values leave out spin–orbit coupling."], "values": {"mean_charges_e": {"Sr": 1.41, "La": 1.34, "Pd": -0.97, "Sn": -0.09}, "charges_of_unlike_sites_e": {"Pd1": -0.8, "Pd2": -0.81, "Pd3": -1.14, "Sn1": -0.49, "Sn2": 0.1}, "mean_basin_volumes_Å3": {"Sr": 20.6, "La": 23.5, "Pd": 26.1, "Sn": 26.7}}, "structure": {"cell": {"a": 4.74, "c": 11.083}, "sites": [["Sr", "2g", 0, 0.5, 0.2786], ["La", "1a", 0, 0, 0], ["Pd", "1c", 0.5, 0.5, 0.5], ["Pd", "1d", 0, 0, 0.5], ["Pd", "2g", 0, 0.5, 0.8531], ["Sn", "1b", 0.5, 0.5, 0], ["Sn", "2g", 0, 0.5, 0.6156]], "relaxed_in": "r²SCAN", "starting_structure": "a calculated one from the Alexandria database"}, "ground_state": {"method": "r²SCAN", "program": "our DFT code", "energy_above_hull_meV_per_atom": 55, "magnetic_order": "none"}, "run_times": {"this_property": ["Our DFT code, r²SCAN single point with Bader charges (10 atoms, 384 k-points): 48 s on 4 vCPUs (AMD EPYC)."]}}